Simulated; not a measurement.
{"formula": "MgZnSe2", "space_group": "P-4m2", "property": "a dopant's or impurity's charge states, levels and formation energy", "of": {"defect": "Ir on Zn's site"}, "series": ["Guests on Zn's site in MgZnSe2 (P-4m2)", "Ir on Zn's site in different crystals"], "results": {"r²SCAN+rVV10": {"method": {"name": "r²SCAN+rVV10 supercell at one k-point, searched from several starting structures in PBEsol, corrected for its size, and set against HSE06's band edges, with the energies of the states that are stable or nearly so from a larger supercell of 96 atoms", "program": "VASP 6.6.1 for the supercells and the alignment of the band edges, and our DFT code for the host's permittivities, gap in HSE06 and competing phases, with our own scripts for the search, the relaxations and the size correction", "known_error": "As it's run here, against 33 measured levels of 4d and 5d metals on a site (21 in Si or Ge), this method was 0.18 eV off on average, or 14% of the gap (35% at worst), and mostly too high, where guessing mid-gap is 26% off. Any that it didn't find in the gap (5) count as at its edge. That passed our mark. The tests of the method as it's run here weren't blind: the calculation, and our rules for which values count, were refined after results on those cases had been seen, though nothing was fitted to them. Formation energies were checked only for 8 interstitial 3d metals in Si, and were 0.43 eV (16%) from measured ones on average, and mostly too low.", "formation_energies": "They are VASP's, all raised by 0.07 eV, which is our DFT code's difference from it on single points at a charge of 0, each with its own elements. That is because VASP's PAW files here are lighter."}, "values": {"host_band_gap_in_HSE06_eV": 2.94, "stable_charges": [2, 1, 0, -1], "transition_levels": [{"charges": "+2/+1", "above_valence_band_eV": 0.39, "below_conduction_band_eV": 2.55}, {"charges": "+1/0", "above_valence_band_eV": 1.06, "below_conduction_band_eV": 1.88}, {"charges": "0/-1", "above_valence_band_eV": 2.39, "below_conduction_band_eV": 0.55}], "formation_energy_with_fermi_level_at_valence_band_top_eV": {"+3": 1.5, "+2": 1.34, "+1": 1.73, "0": 2.79, "-1": 5.18, "-2": 8.13, "-3": 11.56}, "formation_energy_with_fermi_level_in_mid_gap_eV": 2.79, "growth_for_these_energies": {"favours_the_defect": "most", "chemical_potentials_from_elements_at_0_K_eV": {"Ir": 0.0, "Zn": -1.04}, "in_equilibrium_with": ["the phases into which the crystal would decompose, in its place", "elemental Ir", "solid IrSe₂ from the Materials Project", "solid ZnSe from the Materials Project"]}, "unpaired_electrons": {"+2": 1, "+1": 2, "0": 3, "-1": 2}, "capture_of_a_carrier": {"charge_before": 1, "captures": "electron", "zero_phonon_line_eV": 1.88, "relaxation_energy_eV": 0.42, "mean_phonon_energy_meV": 25, "huang_rhys_factor": 16.6, "classical_barrier_to_nonradiative_capture_eV": 1.3, "emission_peak_if_radiative_eV": 1.47, "emission_width_at_300_K_eV": 0.36}}, "bader_charges": {"method": "Bader's partition of r²SCAN+rVV10's density in our DFT code, on VASP's structures and spins, in units of e. They are usually much smaller than formal charges.", "by_the_cell's_charge": {"+2": {"guest": 0.32, "atom_that_it_replaces": 0.85, "nearest_neighbours": [{"element": "Se", "count": 4, "mean_charge": -0.83, "in_the_perfect_crystal": -1.25}]}, "+1": {"guest": 0.3, "atom_that_it_replaces": 0.85, "nearest_neighbours": [{"element": "Se", "count": 4, "mean_charge": -0.96, "in_the_perfect_crystal": -1.25}]}, "0": {"guest": 0.26, "atom_that_it_replaces": 0.85, "nearest_neighbours": [{"element": "Se", "count": 4, "mean_charge": -1.1, "in_the_perfect_crystal": -1.25}]}, "−1": {"guest": -0.03, "atom_that_it_replaces": 0.85, "nearest_neighbours": [{"element": "Se", "count": 4, "mean_charge": -1.17, "in_the_perfect_crystal": -1.25}]}}}, "second_code": {"method": "Our DFT code repeated the stable states in r²SCAN+rVV10 as single points on VASP's structures and spins, with its own PAW files and its own energies of the elements. It then searched each for a lower electronic state, with the spin free and the atoms held. The structures, the band edges, any change in a larger supercell and any hydrogen-like estimate are taken from the first calculation, so those aren't checked.", "levels_above_valence_band": {"(+2/+1)": {"VASP_eV": 0.39, "dft_eV": 0.41, "difference_as_percent_of_the_gap": 0.5}, "(+1/0)": {"VASP_eV": 1.06, "dft_eV": 1.07, "difference_as_percent_of_the_gap": 0.5}, "(0/−1)": {"VASP_eV": 2.39, "dft_eV": 2.4, "difference_as_percent_of_the_gap": 0.2}}, "formation_energy_from_the_elements_in_mid_gap": {"VASP_eV": 3.76, "dft_eV": 3.82, "difference_as_percent": 1.8}, "search_by_charge": {"+2": "It found no state more than 0.05 eV lower.", "+1": "It found no state more than 0.05 eV lower.", "0": "It found no state more than 0.05 eV lower.", "−1": "It found no state more than 0.05 eV lower."}}}, "HSE06": {"method": {"name": "HSE06 supercell at one k-point, with the atoms relaxed from where r²SCAN+rVV10 left them after a search in PBEsol, and corrected for its size, with r²SCAN+rVV10's changes of energy in a larger supercell of 96 atoms", "program": "Our DFT code, after the semilocal runs in VASP 6.6.1, with our own scripts for the search, the relaxations and the size correction", "known_error": "As it's run here, against 33 measured levels of 4d and 5d metals on a site (21 in Si or Ge), this method was 0.12 eV off on average, or 10% of the gap (32% at worst), and mostly too high, where guessing mid-gap is 26% off. Any that it didn't find in the gap (6) count as at its edge. That passed our mark. The tests of the method as it's run here weren't blind: the calculation, and our rules for which values count, were refined after results on those cases had been seen, though nothing was fitted to them."}, "values": {"host_band_gap_eV": 2.94, "stable_charges": [2, 1, 0, -1], "transition_levels": [{"charges": "+2/+1", "above_valence_band_eV": 0.28, "below_conduction_band_eV": 2.67}, {"charges": "+1/0", "above_valence_band_eV": 0.97, "below_conduction_band_eV": 1.97}, {"charges": "0/-1", "above_valence_band_eV": 2.41, "below_conduction_band_eV": 0.53}], "capture_of_a_carrier": {"charge_before": 1, "captures": "electron", "zero_phonon_line_eV": 1.97, "relaxation_energy_eV": 0.48, "mean_phonon_energy_meV": 26, "huang_rhys_factor": 18.7, "classical_barrier_to_nonradiative_capture_eV": 1.16, "emission_peak_if_radiative_eV": 1.49, "emission_width_at_300_K_eV": 0.39}}}, "DD-RSH-CAM": {"method": {"name": "DD-RSH-CAM supercell at one k-point, with the atoms relaxed from where r²SCAN+rVV10 left them after a search in PBEsol, and corrected for its size, with r²SCAN+rVV10's changes of energy in a larger supercell of 96 atoms", "program": "Our DFT code, after the semilocal runs in VASP 6.6.1, with our own scripts for the search, the relaxations and the size correction", "known_error": "As it's run here, against 31 measured levels of 4d and 5d metals on a site (21 in Si or Ge), this method was 0.17 eV off on average, or 13% of the gap (32% at worst), and mostly too high, where guessing mid-gap is 25% off. Any that it didn't find in the gap (6) count as at its edge. That passed our mark. It gave no value for 2 more. The tests of the method as it's run here weren't blind: the calculation, and our rules for which values count, were refined after results on those cases had been seen, though nothing was fitted to them."}, "values": {"host_band_gap_eV": 3.75, "stable_charges": [2, 1, 0, -1], "transition_levels": [{"charges": "+2/+1", "above_valence_band_eV": 0.49, "below_conduction_band_eV": 3.26}, {"charges": "+1/0", "above_valence_band_eV": 1.11, "below_conduction_band_eV": 2.65}, {"charges": "0/-1", "above_valence_band_eV": 2.94, "below_conduction_band_eV": 0.81}], "capture_of_a_carrier": {"charge_before": 1, "captures": "electron", "zero_phonon_line_eV": 2.65, "relaxation_energy_eV": 0.54, "mean_phonon_energy_meV": 26, "huang_rhys_factor": 20.7, "classical_barrier_to_nonradiative_capture_eV": 2.06, "emission_peak_if_radiative_eV": 2.11, "emission_width_at_300_K_eV": 0.41}}}}, "agreement": "The functionals r²SCAN+rVV10, HSE06 and DD-RSH-CAM agree that this defect can turn positive (a donor level) or negative (an acceptor level), and that it is stable at a charge of +2, +1, 0 and −1. A level counts here however deep it is, and needn't dope the crystal. Of the levels that can be compared, (+1/0) differs most: r²SCAN+rVV10, HSE06 and DD-RSH-CAM put it 36%, 33% and 30% of the way up their gaps, and differ by 6% of the gap. These results aren't independent: the hybrids start from r²SCAN+rVV10's structures and spins, or from each other's, and try no other charge, and r²SCAN+rVV10 takes HSE06's band edges.", "formation_energy_from_the_elements_in_mid_gap": {"about": "The guest comes from its element at 0 K, and any atom that it replaces returns to its own, so no compound limits their chemical potentials. The Fermi level is in the middle of HSE06's gap, and each method has its own lowest charge there. The elements have r²SCAN's structures and magnetic orders in each method, but for weak moments and moves worth under 0.05 eV, and any change that r²SCAN found in a larger supercell is added in each. Unless it's noted otherwise, the r²SCAN and rev-vdW-DF2 values are VASP's, shifted by our DFT code's difference from it on single points in r²SCAN. The HSE06 value comes from the same code and supercells as its levels, with no dispersion forces. The rev-vdW-DF2 value comes from single points in VASP on r²SCAN's structures and spins, at each charge within 0.5 eV of the lowest in r²SCAN. HSE06's and rev-vdW-DF2's formation energies haven't been checked against measurements. HSE06's value rests on elemental Ir, and a hybrid is poorly suited to a metal with partly filled d bands.", "r²SCAN+rVV10": {"program": "VASP, shifted towards our DFT code", "charge": 0, "energy_eV": 3.82}, "HSE06": {"program": "our DFT code", "charge": 0, "energy_eV": 3.45, "by_charge_with_fermi_level_at_valence_band_top_eV": {"+2": 2.2, "+1": 2.48, "0": 3.45, "−1": 5.86}}, "rev-vdW-DF2": {"program": "VASP, shifted towards our DFT code", "charge": 0, "energy_eV": 4.0}, "agreement": {"on_the_sign": "they agree", "spread_eV": 0.55, "spread_as_percent_of_the_mean_size": 15}}, "explaining_quantities": {"about": "These are for the first supercell, and the charges that came out stable, except those whose energy is only an estimate. Each functional relaxes from the last one's structure, and stops once it's predicted to gain under 8 meV more (16 in r²SCAN, after its first step), so distances may be a few hundredths of an Å off its own minimum, or still the last one's. One k-point can split bonds that should be equal, by as much as 6% for a soft centre in a narrow gap, and so a splitting of that size doesn't show a real distortion. A guest's move off its site may be false too. Orbitals are Kohn–Sham ones at the supercell's one k-point, which misses the band edges, and count from that functional's own valence-band top with no correction for the cell's charge, so they aren't transition levels. The nearest atoms needn't all be bonded.", "host_band_edges_on_r²SCAN+rVV10's_structure_with_the_mean_potentials_aligned": {"r²SCAN+rVV10": {"valence_band_top_eV": 0.0, "conduction_band_bottom_eV": 2.42}, "HSE06": {"valence_band_top_eV": -0.35, "conduction_band_bottom_eV": 2.6}}, "host_static_permittivity_in_r²SCAN_principal_values": [7.8, 8.1, 8.1], "r²SCAN+rVV10": {"moments_and_shares": "within VASP's atomic spheres", "nearest_atoms_of_the_replaced_atom_Å": {"Se": [2.47, 2.47, 2.47, 2.47]}, "by_charge": {"+2": {"no_atom_moved_in_this_functional": true, "nearest_atoms_Å": {"Se": [2.39, 2.39, 2.39, 2.4]}, "guest_off_its_site_Å": 0.14, "largest_move_of_a_host_atom_Å": 0.23, "the_cell's_moment_μB": 1, "moment_on_the_guest_μB": 0.48, "highest_filled_orbital": {"eV": 0.2, "percent_on_the_guest": 40}, "lowest_empty_orbital": {"eV": 0.67, "percent_on_the_guest": 51}}, "+1": {"nearest_atoms_Å": {"Se": [2.45, 2.45, 2.45, 2.45]}, "guest_off_its_site_Å": 0.02, "largest_move_of_a_host_atom_Å": 0.19, "the_cell's_moment_μB": 2, "moment_on_the_guest_μB": 1.12, "highest_filled_orbital": {"eV": 0.48, "percent_on_the_guest": 45}, "lowest_empty_orbital": {"eV": 1.03, "percent_on_the_guest": 56}}, "0": {"nearest_atoms_Å": {"Se": [2.51, 2.51, 2.51, 2.52]}, "guest_off_its_site_Å": 0.0, "largest_move_of_a_host_atom_Å": 0.05, "the_cell's_moment_μB": 3, "moment_on_the_guest_μB": 1.81, "highest_filled_orbital": {"eV": 0.75, "percent_on_the_guest": 51}, "lowest_empty_orbital": {"eV": 2.07, "percent_on_the_guest": 73}}, "-1": {"nearest_atoms_Å": {"Se": [2.47, 2.47, 2.61, 2.61]}, "guest_off_its_site_Å": 0.51, "largest_move_of_a_host_atom_Å": 0.29, "the_cell's_moment_μB": 2, "moment_on_the_guest_μB": 1.22, "highest_filled_orbital": {"eV": 1.69, "percent_on_the_guest": 74}, "lowest_empty_orbital": {"eV": 2.74, "percent_on_the_guest": 68}}}}, "HSE06": {"moments_and_shares": "Hirshfeld's and Voronoi's, in our DFT code", "nearest_atoms_of_the_replaced_atom_Å": {"Se": [2.47, 2.47, 2.47, 2.47]}, "by_charge": {"+2": {"nearest_atoms_Å": {"Se": [2.36, 2.36, 2.38, 2.38]}, "guest_off_its_site_Å": 0.13, "largest_move_of_a_host_atom_Å": 0.23, "the_cell's_moment_μB": 1, "moment_on_the_guest_μB": 0.5, "highest_filled_orbital": {"eV": 0.17, "percent_on_the_guest": 26}, "lowest_empty_orbital": {"eV": 1.31, "percent_on_the_guest": 39}}, "+1": {"nearest_atoms_Å": {"Se": [2.43, 2.43, 2.43, 2.43]}, "guest_off_its_site_Å": 0.02, "largest_move_of_a_host_atom_Å": 0.19, "the_cell's_moment_μB": 2, "moment_on_the_guest_μB": 1.18, "highest_filled_orbital": {"eV": 0.4, "percent_on_the_guest": 30}, "lowest_empty_orbital": {"eV": 1.68, "percent_on_the_guest": 41}}, "0": {"nearest_atoms_Å": {"Se": [2.48, 2.48, 2.48, 2.48]}, "guest_off_its_site_Å": 0.0, "largest_move_of_a_host_atom_Å": 0.02, "the_cell's_moment_μB": 3, "moment_on_the_guest_μB": 1.92, "highest_filled_orbital": {"eV": 0.71, "percent_on_the_guest": 35}, "lowest_empty_orbital": {"eV": 2.82, "percent_on_the_guest": 55}}, "-1": {"nearest_atoms_Å": {"Se": [2.44, 2.44, 2.58, 2.58]}, "guest_off_its_site_Å": 0.5, "largest_move_of_a_host_atom_Å": 0.25, "the_cell's_moment_μB": 2, "moment_on_the_guest_μB": 1.35, "highest_filled_orbital": {"eV": 1.58, "percent_on_the_guest": 56}, "lowest_empty_orbital": {"eV": 3.49, "percent_on_the_guest": 45}}}}, "DD-RSH-CAM": {"moments_and_shares": "Hirshfeld's and Voronoi's, in our DFT code", "nearest_atoms_of_the_replaced_atom_Å": {"Se": [2.48, 2.48, 2.48, 2.48]}, "by_charge": {"+2": {"nearest_atoms_Å": {"Se": [2.37, 2.37, 2.38, 2.39]}, "guest_off_its_site_Å": 0.16, "largest_move_of_a_host_atom_Å": 0.24, "the_cell's_moment_μB": 1, "moment_on_the_guest_μB": 0.57, "highest_filled_orbital": {"eV": 0.05, "percent_on_the_guest": 20}, "lowest_empty_orbital": {"eV": 1.93, "percent_on_the_guest": 39}}, "+1": {"nearest_atoms_Å": {"Se": [2.43, 2.43, 2.43, 2.43]}, "guest_off_its_site_Å": 0.02, "largest_move_of_a_host_atom_Å": 0.2, "the_cell's_moment_μB": 2, "moment_on_the_guest_μB": 1.3, "highest_filled_orbital": {"eV": 0.28, "percent_on_the_guest": 24}, "lowest_empty_orbital": {"eV": 2.23, "percent_on_the_guest": 40}}, "0": {"nearest_atoms_Å": {"Se": [2.49, 2.49, 2.49, 2.49]}, "guest_off_its_site_Å": 0.0, "largest_move_of_a_host_atom_Å": 0.02, "the_cell's_moment_μB": 3, "moment_on_the_guest_μB": 2.07, "highest_filled_orbital": {"eV": 0.54, "percent_on_the_guest": 27}, "lowest_empty_orbital": {"eV": 3.75, "percent_on_the_guest": 54}}, "-1": {"nearest_atoms_Å": {"Se": [2.45, 2.45, 2.59, 2.6]}, "guest_off_its_site_Å": 0.48, "largest_move_of_a_host_atom_Å": 0.25, "the_cell's_moment_μB": 2, "moment_on_the_guest_μB": 1.47, "highest_filled_orbital": {"eV": 1.6, "percent_on_the_guest": 54}, "lowest_empty_orbital": {"eV": 4.47, "percent_on_the_guest": 41}}}}}, "structure": {"host": {"relaxed_in": "r²SCAN+rVV10", "relaxed_by": "our DFT code", "cell": {"a": 4.081, "c": 5.816}, "sites": [["Mg", "1a", 0, 0, 0], ["Zn", "1c", 0.5, 0.5, 0.5], ["Se", "2g", 0, 0.5, 0.2628]], "starting_structure": "an ordered model of a disordered alloy, made by putting other elements into a structure from the Materials Project or the Crystallography Open Database and relaxing it with the learned potential PET-OMat"}, "defect_in_r²SCAN+rVV10": {"supercell_vectors_Å": [[-4.081, -8.161, -5.816], [4.081, -8.161, 5.816], [-8.161, 4.081, 5.816]], "the_16_nearest_atoms_from_the_guest_by_charge_Å": {"+2": [["Se", 2.13, -0.01, -1.08], ["Se", -0.02, 1.96, 1.36], ["Se", -0.01, -1.97, 1.35], ["Se", -2.13, 0.02, -1.11], ["Mg", 2.02, -2.07, -2.74], ["Mg", 2.05, 2.06, -2.75], ["Mg", -2.03, -2.06, -2.79], ["Mg", -2.02, 2.07, -2.8], ["Mg", 2.08, 1.98, 3.0], ["Mg", 2.08, -2.0, 3.0], ["Mg", -2.09, 1.98, 3.04], ["Zn", -0.02, 4.18, 0.0], ["Mg", -2.08, -2.02, 3.02], ["Zn", 0.01, -4.19, -0.01], ["Zn", -4.26, 0.01, 0.26], ["Zn", 4.29, -0.03, 0.24]], "+1": [["Se", -0.02, 2.11, 1.24], ["Se", -0.01, -2.12, 1.23], ["Se", 2.13, 0.01, -1.22], ["Se", -2.12, 0.01, -1.24], ["Mg", 2.05, 2.0, 2.84], ["Mg", 2.04, -2.05, -2.82], ["Mg", 2.06, -2.03, 2.84], ["Mg", -2.03, -2.04, -2.87], ["Mg", -2.05, 2.01, 2.88], ["Mg", -2.01, 2.06, -2.87], ["Mg", 2.06, 2.06, -2.84], ["Mg", -2.05, -2.05, 2.87], ["Zn", -4.22, 0.01, 0.11], ["Zn", 0.02, -4.24, -0.1], ["Zn", -0.01, 4.24, -0.09], ["Zn", 4.26, -0.02, 0.09]], "0": [["Se", 0.0, -2.09, 1.39], ["Se", 0.0, 2.09, 1.39], ["Se", 2.09, 0.0, -1.4], ["Se", -2.09, 0.0, -1.4], ["Mg", 2.05, 2.04, 2.9], ["Mg", 2.05, -2.04, 2.9], ["Mg", -2.06, 2.04, 2.9], ["Mg", -2.05, -2.04, 2.9], ["Mg", 2.04, -2.05, -2.91], ["Mg", 2.04, 2.05, -2.91], ["Zn", -4.11, 0.0, 0.0], ["Mg", -2.04, -2.05, -2.92], ["Zn", 0.01, -4.11, -0.02], ["Mg", -2.04, 2.05, -2.92], ["Zn", 4.11, 0.0, 0.01], ["Zn", -0.01, 4.11, -0.02]], "-1": [["Se", -2.31, 0.0, -0.87], ["Se", 2.32, 0.02, -0.84], ["Se", -0.01, 1.94, 1.74], ["Se", 0.02, -1.94, 1.74], ["Mg", 2.02, -2.0, -2.31], ["Mg", -2.02, 2.01, -2.36], ["Mg", 2.06, 2.01, -2.35], ["Mg", -2.05, -2.01, -2.36], ["Zn", -0.05, 4.04, 0.53], ["Zn", 0.03, -4.05, 0.53], ["Zn", -4.25, 0.01, 0.56], ["Zn", 4.29, -0.01, 0.55], ["Mg", 1.99, 2.01, 3.32], ["Mg", -1.97, -2.03, 3.32], ["Mg", -2.0, 2.01, 3.32], ["Mg", 2.01, -2.03, 3.32]]}}}, "notes": {"on all the methods": ["Charges from +3 to −3 were calculated, in a supercell of 48 atoms whose images lie 10.8 Å apart. There, at one mean-value k-point, away from Γ, VASP relaxed 99 defect structures with PBEsol, and then, with r²SCAN+rVV10, the best at each charge that the defect held. A relaxation stops, often at its first step in the second functional, once it is predicted to gain under 4 meV more in the first or 8 meV in the second (16 after its first step), and that gain is counted. One that runs out of steps may have up to 50 meV left. The size correction (after Kumagai and Oba) uses a static permittivity of 7.8 to 8.1 by axis. Of the structures in PBEsol, 60 began from random distortions, at charges of +3, +2, +1, 0, −1, −2 and −3. Where PBEsol left other forms near the best there, the lowest few were relaxed in r²SCAN+rVV10 too. Last, ten in PBEsol began from the best structure of a nearby charge. That stage found no clearly lower state that is counted.", "Only the nearest neighbours are listed, so longer bonds may be left out.", "Every value leaves out spin–orbit coupling, which in r²SCAN+rVV10 narrows the host's gap by 0.12 eV (5%). It is strong in the 5d shell of Ir, so any level or spin that involves that shell is less sure.", "The host was relaxed with its symmetry kept. On a coarser k-mesh that both codes took, VASP's gap with the supercell's PAW files differs from our DFT code's in HSE06 by −0.015 eV (−0.5%), and in DD-RSH-CAM by −0.023 eV (−0.6%).", "DD-RSH-CAM's share of exact exchange comes from the electronic permittivity in r²SCAN, and wasn't made self-consistent. Fitted to the screening in the random-phase approximation on r²SCAN's bands, its inverse range is 1.19 Å⁻¹.", "The search can still miss a lower structure. In 91 settled defects of a random sample, twelve further random starting structures at each charge that they held lowered the least energy at some Fermi level by over 0.1 eV in 11, in r²SCAN's first supercell. The median of those falls was 0.4 eV (17% of the gap), and the largest 1.9 eV. Counting unstable charges too, 27 of 424 states fell by over 0.1 eV. This record's values include no such further random structures.", "To scale any error here, 0.1 eV is 3.4% of this crystal's gap in HSE06. The tests and other runs of ours that the methods' notes cite mostly used earlier builds of the programs."], "on r²SCAN+rVV10": ["Aligned by the mean electrostatic potential, HSE06's valence-band top lies 0.35 eV below r²SCAN+rVV10's, and its conduction-band bottom 0.18 eV above r²SCAN+rVV10's, whose gap is 2.42 eV with the supercell's settings. Unless it is said below, a deep level stays put while those edges move, so its depth changes by that edge's shift.", "With r²SCAN+rVV10, VASP also relaxed the states that are stable or nearly so in a larger supercell, of 96 atoms whose images lie 14.2 Å apart, and corrected them likewise. That changed their energies by −0.04 eV at +3, 0.00 eV at +2, +0.02 eV at +1, +0.04 eV at 0, −0.04 eV at −1 and −0.04 eV at −2. The results include those changes, while the structures and the relaxation that follows a capture are the first cell's. Any other charge takes the change of the nearest one that was repeated. Counting from the valence-band top, the first cell alone gave (+2/+1) at 0.37 eV; (+1/0) at 1.04 eV; (0/−1) at 2.47 eV; (−1/−2) at 2.94 eV.", "At a charge of +1, with two unpaired electrons and 72% of the atoms' spin on one Ir, it has 4 Se at 2.45 Å, where Zn had 4 Se at 2.46 Å. At a charge of 0, with three unpaired electrons and 78% of the atoms' spin on one Ir, it has 4 Se at 2.51 Å, where Zn had 4 Se at 2.46 Å. At a charge of +2, with one unpaired electron and 63% of the atoms' spin on one Ir, it has 4 Se at 2.39 Å, where Zn had 4 Se at 2.46 Å. At a charge of −1, with two unpaired electrons and 82% of the atoms' spin on one Ir, it has 4 Se at 2.47 to 2.61 Å, where Zn had 4 Se at 2.46 Å, and lies 0.5 Å off the site.", "At a charge of −3 it or the atoms near it can rearrange, but the best such structure that was found misses being stable by 0.50 eV where it comes nearest: it has 3 Se at 2.49 to 3.03 Å and 4 Mg at 2.79 to 2.82 Å, where Zn had 4 Se at 2.46 Å (of which 1 Se is now 3.08 Å away), and lies 1.2 Å off the site.", "These energies put the crystal 29 meV per atom above its competing phases of other formulas, which is within the functional's error, so it is taken as level with them, which narrows the chemical potentials' range or fixes them.", "At a charge of +1 the defect can capture an electron from the conduction-band bottom, which frees 1.88 eV. The atoms then move, by 4.5 amu^½ Å in mass-weighted distance, and give 0.42 eV to phonons, so the emission peaks at 1.47 eV. Of that relaxation, 0.12 eV is the correction for the cell's size, mostly for the ions' polarisation beyond it. The motion and its forces are only those within the cell. By the forces that set off that motion, the phonons' mean energy is 25 meV, and so the Huang–Rhys factor is 17. That makes the band 0.24 eV wide at half its height in the cold, and 0.36 eV at 300 K. The two states' parabolas cross 1.3 eV up, which is the classical barrier to capture without light. Any error in HSE06's gap passes into these energies. Stiff modes rule the phonons' mean energy, so the Huang–Rhys factor is a lower bound. This isn't the light of a transition within Ir's own d or f shells, which wasn't calculated. In our tests of an earlier version of this method in GaN, emission peaks were 0.15 to 0.9 eV too low, or 4 to 26% of its gap.", "Where Ir has a partly filled d or f shell, its levels are less sure, since r²SCAN misplaces such a shell.", "The size correction reaches 2.2 eV in the first supercell, so the energy at a charge of +3 and −3 is less sure. HSE06 often makes so wide a gap too narrow, by a few tenths of an eV or, in the widest, by over 2 eV, so levels may lie further from one edge or both than is given, and one just inside the true gap may be missed. The edges' error also passes into the formation energies of charged states, and of those with a shallow or localised carrier.", "The chemical potentials rest on energies at 0 K in r²SCAN+rVV10, by our DFT code, of the elements, the host and any competing phases, each relaxed within its symmetry and searched for lower magnetic states in small cells. Those phases were picked from lists of known and predicted crystals by earlier calculations and learned potentials' estimates, so one may have been missed. Unmeasured cells that seem to be only the host with a little of the guest weren't counted."], "on HSE06": ["Our DFT code then relaxed the perfect cell and seven of the defect's structures in HSE06, on the same lattice but without dispersion forces. The perfect cell's atoms moved by up to 0.01 Å, which gained 0.00 eV, and the defect's structures were given the same moves beforehand. The valence-band top and the gap of 2.94 eV are HSE06's by our DFT code for the crystal's own cell, whose atoms were relaxed likewise, but on a k-mesh and with its symmetry kept. That hardly changed the gap.", "At each structure's end our DFT code searched for a lower electronic state, with the net spin free. The atoms were held in that search, so it can miss a state that is lower only once they have moved. For the states that count it found none more than 0.03 eV lower.", "With r²SCAN+rVV10, VASP also relaxed the states that are stable or nearly so in a larger supercell, of 96 atoms whose images lie 14.2 Å apart, and corrected them likewise. That changed their energies by −0.04 eV at +3, 0.00 eV at +2, +0.02 eV at +1, +0.04 eV at 0, −0.04 eV at −1 and −0.04 eV at −2. HSE06 wasn't run in that cell, and its energies at those charges are given the same changes. Any other charge takes the change of the nearest one that was repeated.", "As the Fermi level rises through the gap, the defect's charge goes from +2 to +1, then 0, then −1. (+2/+1) lies 0.28 eV above the valence-band top and 2.67 eV below the conduction-band bottom. (+1/0) lies 0.97 eV above the valence-band top and 1.97 eV below the conduction-band bottom. (0/−1) lies 2.41 eV above the valence-band top and 0.53 eV below the conduction-band bottom.", "Counting from the valence-band top, the study from r²SCAN+rVV10's energies, in the same gap, has (+2/+1) at 0.39 eV; (+1/0) at 1.06 eV; (0/−1) at 2.39 eV.", "At a charge of +1, with two unpaired electrons and 59% of the atoms' spin on one Ir, it has 4 Se at 2.43 Å, where Zn had 4 Se at 2.47 Å. At a charge of +2, with one unpaired electron and 50% of the atoms' spin on one Ir, it has 4 Se at 2.37 Å, where Zn had 4 Se at 2.47 Å. At a charge of 0, with three unpaired electrons and 64% of the atoms' spin on one Ir, it has 4 Se at 2.48 Å, where Zn had 4 Se at 2.47 Å. At a charge of −1, with two unpaired electrons and 67% of the atoms' spin on one Ir, it has 4 Se at 2.44 to 2.58 Å, where Zn had 4 Se at 2.47 Å, and lies 0.5 Å off the site.", "The defect's own relaxation in HSE06 gained 0.04 eV at +3, 0.02 eV at +2, 0.02 eV at +1, 0.01 eV at 0, 0.01 eV at −1, 0.01 eV at −2 and 0.02 eV at −3.", "At a charge of +1 the defect can capture an electron from the conduction-band bottom, which frees 1.97 eV. The atoms then move, by 4.5 amu^½ Å in mass-weighted distance, and give 0.48 eV to phonons, so the emission peaks at 1.49 eV. Of that relaxation, 0.12 eV is the correction for the cell's size, mostly for the ions' polarisation beyond it. The motion and its forces are only those within the cell. By the forces that set off that motion, the phonons' mean energy is 26 meV, and so the Huang–Rhys factor is 19. That makes the band 0.26 eV wide at half its height in the cold, and 0.39 eV at 300 K. The two states' parabolas cross 1.2 eV up, which is the classical barrier to capture without light. Any error in HSE06's gap passes into these energies. Stiff modes rule the phonons' mean energy, so the Huang–Rhys factor is a lower bound. This isn't the light of a transition within Ir's own d or f shells, which wasn't calculated. This hybrid's light, as it's calculated here, wasn't checked against measurement.", "Where Ir has a partly filled d or f shell, its levels are less sure, since its starting structures and spins come from semilocal functionals, and a hybrid too can misplace such a shell. That near the valence-band top, and at so high a charge, (+2/+1) may not lie in the gap at all, given the error of the correction for the cell's size.", "HSE06 often makes so wide a gap too narrow, by a few tenths of an eV or, in the widest, by over 2 eV, so levels may lie further from one edge or both than is given, and one just inside the true gap may be missed."], "on DD-RSH-CAM": ["Our DFT code then relaxed the perfect cell and seven of the defect's structures in DD-RSH-CAM, on the same lattice but without dispersion forces. The perfect cell's atoms moved by up to 0.02 Å, which gained 0.04 eV, and the defect's structures were given the same moves beforehand. The valence-band top and the gap of 3.75 eV are DD-RSH-CAM's by our DFT code for the crystal's own cell, whose atoms were relaxed likewise, but on a k-mesh and with its symmetry kept. That widened the gap by 0.01 eV. DD-RSH-CAM's share of exact exchange falls from 100% at short range to 19% at long range, which is the inverse of the crystal's electronic permittivity, and is half way between at 0.4 Å.", "At each structure's end our DFT code searched for a lower electronic state, with the net spin free. The atoms were held in that search, so it can miss a state that is lower only once they have moved. For the states that count it found none more than 0.03 eV lower.", "With r²SCAN+rVV10, VASP also relaxed the states that are stable or nearly so in a larger supercell, of 96 atoms whose images lie 14.2 Å apart, and corrected them likewise. That changed their energies by −0.04 eV at +3, 0.00 eV at +2, +0.02 eV at +1, +0.04 eV at 0, −0.04 eV at −1 and −0.04 eV at −2. DD-RSH-CAM wasn't run in that cell, and its energies at those charges are given the same changes. Any other charge takes the change of the nearest one that was repeated.", "As the Fermi level rises through the gap, the defect's charge goes from +2 to +1, then 0, then −1. (+2/+1) lies 0.49 eV above the valence-band top and 3.26 eV below the conduction-band bottom. (+1/0) lies 1.11 eV above the valence-band top and 2.65 eV below the conduction-band bottom. (0/−1) lies 2.94 eV above the valence-band top and 0.81 eV below the conduction-band bottom.", "Counting from the valence-band top, the study from r²SCAN+rVV10's energies, in HSE06's gap of 2.9 eV, has (+2/+1) at 0.39 eV; (+1/0) at 1.06 eV; (0/−1) at 2.39 eV. That puts (+2/+1) 2.55 eV, (+1/0) 1.88 eV and (0/−1) 0.55 eV below HSE06's conduction-band bottom.", "At a charge of +1, with two unpaired electrons and 65% of the atoms' spin on one Ir, it has 4 Se at 2.43 Å, where Zn had 4 Se at 2.47 Å. At a charge of +2, with one unpaired electron and 56% of the atoms' spin on one Ir, it has 4 Se at 2.37 Å, where Zn had 4 Se at 2.47 Å. At a charge of 0, with three unpaired electrons and 69% of the atoms' spin on one Ir, it has 4 Se at 2.49 Å, where Zn had 4 Se at 2.47 Å. At a charge of −1, with two unpaired electrons and 73% of the atoms' spin on one Ir, it has 4 Se at 2.45 to 2.60 Å, where Zn had 4 Se at 2.47 Å, and lies 0.5 Å off the site.", "At a charge of −3 it can rearrange, but the best such structure that was found misses being stable by 0.58 eV where it comes nearest: it has 2 Se at 2.45 Å and 4 Mg at 2.78 to 2.81 Å, where Zn had 4 Se at 2.47 Å (of which 2 Se are now 3.07 to 3.14 Å away), and lies 1.2 Å off the site.", "The defect's own relaxation in DD-RSH-CAM gained 0.10 eV at +3, 0.04 eV at +2, 0.03 eV at +1, 0.01 eV at 0, 0.01 eV at −1, 0.02 eV at −2 and 0.03 eV at −3.", "At a charge of +1 the defect can capture an electron from the conduction-band bottom, which frees 2.65 eV. The atoms then move, by 4.8 amu^½ Å in mass-weighted distance, and give 0.54 eV to phonons, so the emission peaks at 2.11 eV. Of that relaxation, 0.13 eV is the correction for the cell's size, mostly for the ions' polarisation beyond it. The motion and its forces are only those within the cell. By the forces that set off that motion, the phonons' mean energy is 26 meV, and so the Huang–Rhys factor is 21. That makes the band 0.28 eV wide at half its height in the cold, and 0.41 eV at 300 K. The two states' parabolas cross 2.1 eV up, which is the classical barrier to capture without light. Any error in DD-RSH-CAM's gap passes into these energies. Stiff modes rule the phonons' mean energy, so the Huang–Rhys factor is a lower bound. This isn't the light of a transition within Ir's own d or f shells, which wasn't calculated. This hybrid's light, as it's calculated here, wasn't checked against measurement.", "Where Ir has a partly filled d or f shell, its levels are less sure, since its starting structures and spins come from semilocal functionals, and a hybrid too can misplace such a shell."]}, "run_times": ["HSE06 single point, with a search for lower states, in our DFT code, 2 runs (48 atoms): 198 to 241 s each on 8 vCPUs (AMD EPYC, Intel Xeon).", "HSE06 relaxation, with a search for lower states, in our DFT code, 8 runs (48 atoms): 113 to 1,205 s each on 8 vCPUs (AMD EPYC, Intel Xeon).", "HSE06 band edges of the host in our DFT code, 2 runs (4 atoms): 7 to 9 s each on 16 vCPUs (AMD EPYC).", "HSE06 relaxation of the host's own cell in our DFT code (4 atoms): 27 s on 8 vCPUs (Intel Xeon).", "DD-RSH-CAM single point, with a search for lower states, in our DFT code, 2 runs (48 atoms): 247 to 301 s each on 8 vCPUs (AMD EPYC).", "DD-RSH-CAM relaxation, with a search for lower states, in our DFT code, 8 runs (48 atoms): 201 to 888 s each on 8 vCPUs (AMD EPYC, Intel Xeon).", "DD-RSH-CAM band edges of the host in our DFT code, 2 runs (4 atoms): 10 to 18 s each on 16 vCPUs (AMD EPYC).", "DD-RSH-CAM relaxation of the host's own cell in our DFT code (4 atoms): 16 s on 8 vCPUs (Intel Xeon).", "HSE06 single point of a reference in our DFT code, 2 runs (1 to 2 atoms): 16 to 24 s each on 8 vCPUs (AMD EPYC).", "r²SCAN+rVV10 single point, with a search for lower states, in our DFT code, 5 runs (48 atoms): 83 to 178 s each on 8 vCPUs (AMD EPYC, Intel Xeon).", "r²SCAN+rVV10 single point of a reference in our DFT code, 2 runs (1 to 2 atoms): 5 to 10 s each on 8 vCPUs (AMD EPYC, Intel Xeon)."]}